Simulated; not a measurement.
{"formula": "Tl4IBr3", "space_group": "Cmmm", "property": "electric field gradients and quadrupole couplings", "method": {"name": "r²SCAN+rVV10", "program": "dft", "known_error": "In our tests on 74 crystals, 83 quadrupole couplings of various elements lay typically 10% from the measured ones, and within 25% four times in five, though small ones can be far off."}, "notes": ["The gradients are for atoms at rest. Vzz is the tensor's principal value of largest size. A coupling is the size of eQVzz/h, for the isotope's tabulated quadrupole moment Q (Stone, IAEA, INDC(NDS)-0833, 2021). A site's number counts its element's sites in the structure's order.", "Spin–orbit coupling is left out, which can move the gradients at and beside Tl and I. In our tests it moved some heavy elements' by next to nothing, and Bi's in Bi₂Se₃ by over half.", "We haven't compared a gradient at Tl1 and Tl2 with measurement, so the known error doesn't cover it.", "The remaining notes are on the crystal's structure and ground state.", "Without spin–orbit coupling, the gap in r²SCAN+rVV10 of a halide of Tl or Pb is typically about 10% too narrow.", "With spin–orbit coupling a gap in r²SCAN+rVV10 is usually too narrow, so it needn't be nearer the real one than the gap without."], "caution": "Some of these results are doubtful; see the notes after them.", "values": {"sites": {"Tl1": {"Vzz_1e21_V_per_m2": 3.92, "asymmetry": 0.06}, "Tl2": {"Vzz_1e21_V_per_m2": -3.81, "asymmetry": 0.06}, "I": {"Vzz_1e21_V_per_m2": 1.19, "asymmetry": 0.89, "isotope": "127I", "quadrupole_coupling_size_MHz": 19.9, "highest_NQR_line_MHz": 5.35}, "Br1": {"Vzz_1e21_V_per_m2": 0.84, "asymmetry": 0.79, "Vzz_axis": "along c", "isotope": "79Br", "quadrupole_coupling_size_MHz": 6.27, "highest_NQR_line_MHz": 3.45}, "Br2": {"Vzz_1e21_V_per_m2": -1.09, "asymmetry": 0.85, "Vzz_axis": "at 49° to its shortest bond (to Tl)", "isotope": "79Br", "quadrupole_coupling_size_MHz": 8.16, "highest_NQR_line_MHz": 4.54}}}, "structure": {"cell": {"a": 9.435, "b": 13.388, "c": 4.746}, "sites": [["Tl", "4g", 0.2377, 0, 0], ["Tl", "4j", 0, 0.2441, 0.5], ["I", "2c", 0.5, 0, 0.5], ["Br", "2d", 0, 0, 0.5], ["Br", "4e", 0.25, 0.25, 0]], "relaxed_in": "r²SCAN+rVV10", "starting_structure": "a calculated one from the Alexandria database"}, "ground_state": {"method": "r²SCAN+rVV10", "program": "dft", "energy_above_hull_meV_per_atom": 36, "magnetic_order": "none"}, "notes_on_the_results": {"notes": ["By Löwdin's projections, Br1's p orbital along the axis of Vzz holds 1.77 electrons, and the two across it 1.78 each on average; Br2's p orbital along the axis of Vzz holds 1.80 electrons, and the two across it 1.79 each on average. These counts move charge from anions to cations, so they compare only between sites with like neighbours, and to about 0.03 electron. In our tests an imbalance of under 0.2 electron followed the gradient poorly.", "Where the asymmetry is near 1, Vzz's sign and axis say little."]}, "run_times": {"this_property": ["r²SCAN+rVV10 single point with electric field gradients (8 atoms, 120 k-points): 19 s on 4 vCPUs (Intel Xeon).", "r²SCAN+rVV10 single point (8 atoms, 120 k-points): 36 s on 4 vCPUs (Intel Xeon).", "Together these used 3.7 vCPU-minutes."]}}